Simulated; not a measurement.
{"property": "adsorption energy", "adsorbate": "H", "adsorbate_name": "hydrogen atom", "adsorbate_formula": "H", "surface": "a free monolayer of MoSe₂", "series": ["Adsorption of single atoms on a free monolayer of MoSe₂, changing the element", "Adsorption of H on layered materials, changing the material"], "definition": "The energy of the slab with one adsorbate, less those of the relaxed clean slab and the free adsorbate, so that a negative one means binding. It has no zero-point, thermal or spin–orbit term.", "method": "Plane-wave PAW DFT, with a dipole correction and Gaussian smearing of 0.01 eV, extrapolated to none. r²SCAN+rVV10 relaxed the slabs at a cutoff of 570 eV with a shifted 2×2 mesh. rev-vdW-DF2, RPBE-D3, HSE06-D3 and ωB97M-V are self-consistent single points on those structures, at 510 eV (570 for ωB97M-V). D3 is the dftd3 library's, with zero damping for RPBE and Becke–Johnson damping for HSE06. The free adsorbate is in a box, at Γ. The DFT code's cutoffs are the middle of a smooth edge, and its single points have its search for lower electronic states. Its runs with the adsorbate are spin-polarised, with the total moment held.", "slab": "The sheet has the bulk crystal's lattice, and one atom is held so that it can't drift. Its cell has 32 Se and 16 Mo, and one adsorbate on one side, which is 0.66 per nm².", "search": "The learned potential PET-MAD with D3 proposed poses from 64 starts and 8 further moves. DFT took a few steps in 5 trials, and went on to relax 2. The search didn't look for reactions with the surface or for sites beneath it, which may lie lower. Starts were put in contact, so a barrier may lie between the gas and a structure here.", "known_errors": "Against 9 measured energies of hydrocarbons, N₂ and CO on graphite or graphene, r²SCAN+rVV10 passed our check. It missed them by 0.01 eV on average (3% of their mean), and changes between like cases by 0.02 eV (7%). The other methods' errors in the energies were 6% in rev-vdW-DF2 and 6% in RPBE-D3. None of those adsorbates was a radical or a reactive fragment, so this case counts as unchecked. In 76 adsorptions of molecules on silicon and, less often, its oxide and nitride, mostly weak ones, the mean differences from our values corrected to CCSD(T) were 8% (0.05 eV) for r²SCAN+rVV10, 10% for rev-vdW-DF2, 12% for ωB97M-V, 15% for RPBE-D3 and 17% for HSE06-D3. In 70 random cases, two searches that were at least as thorough as this one differed by over 0.05 eV in five (by up to 1.2 eV, or about 50%), and in a sixth only one of them found a minimum with the molecule whole. So a lower structure is missed in a few per cent or more. In 25 cases, 1.3 to 2 times the area moved the energy by 0.02 eV on average (1%), and 0.19 at most. In 27 cases on nine crystalline faces, a slab half as thick again moved it by 0.01 eV on average (1%) and 0.08 at most, but on rutile TiO₂(110) the thickness moved it by up to 0.3 eV (12%).", "adsorption_energy_eV": {"r²SCAN+rVV10": -1.06, "rev-vdW-DF2": -1.12, "RPBE-D3": -0.97, "HSE06-D3": -1.1, "ωB97M-V": -1.2}, "agreement": "The 5 functionals agree on the sign. They span 0.23 eV, or 22% of r²SCAN+rVV10's value.", "the_same_from_half_of_H2_eV": {"r²SCAN+rVV10": 1.28, "rev-vdW-DF2": 1.31, "RPBE-D3": 1.32, "HSE06-D3": 1.17, "ωB97M-V": 1.15}, "in_r²SCAN+rVV10": {"geometry": {"about": "A bond here is a distance within 0.4 Å of the sum of two covalent radii, or 0.3 Å with H.", "binding": "It is bonded to 2 Mo of the surface.", "bonds_to_the_surface": {"adsorbate H to surface Mo (which had bonds to 6 Se)": {"ang": [1.86, 1.86], "bond_index_ICOBI": [0.33, 0.33]}}, "height_of_its_lowest_H_over_the_outermost_Se_ang": -1.66, "largest_move_in_the_slab_but_for_H_ang": {"Mo": 0.17}, "shortest_distance_to_its_periodic_images_ang": 13.22}, "parts_of_the_energy_eV": {"straining_the_slab": 0.28, "joining_the_two_in_those_shapes": -1.34}, "rVV10's_term_within_the_whole_eV": -0.04, "bader_charges_e": {"net_on_the_adsorbate's_atoms": -0.31, "at_its_closest_bonds_before_and_after": {"surface Mo (which had bonds to 6 Se)": [1.08, 1.15]}}, "shift_of_the_vacuum_level_on_adsorption_eV": 0.0, "moments_muB": {"free_adsorbate": 1.0, "clean_slab": 0.0, "slab_with_the_adsorbate": 1.0, "of_which_on_the_adsorbate_by_hirshfeld": 0.01, "largest_on_an_atom_of_the_slab": {"Mo": 0.71}}, "vibrations": {"about": "Harmonic and unscaled. The slab is fixed. Modes against the surface are rough, and those under 100 cm⁻¹ aren't listed.", "adsorbed_per_cm": [1164, 964, 799], "change_of_zero_point_energy_on_adsorption_eV": 0.18}, "other_relaxed_structures": [{"binding": "It is bonded to 1 Se of the surface.", "closest_bonds": ["adsorbate H to surface Se (which had bonds to 3 Mo), 1.54 Å"], "energy_from_the_same_zero_eV": -0.61}], "structure": {"about": "In Å, from the slab's nearest atom, with z along the outward normal.", "cell_ang": [[13.222, 0.0, 0.0], [-6.611, 11.45, 0.0], [0.0, 0.0, 20.0]], "adsorbate": ["H 0.04 -1.86 0.00"], "nearest_atoms_of_the_slab": ["Mo 0.00 0.00 0.00", "Mo 1.63 -2.82 0.00", "Mo -1.86 -2.95 0.00", "Se 1.66 -0.92 1.69", "Se 1.66 -0.92 -1.69", "Se -1.71 -0.98 1.65", "Se -1.71 -0.98 -1.65", "Se -0.08 -3.81 1.65", "Se -0.08 -3.81 -1.65", "Mo 3.28 0.02 0.00", "Mo -3.37 -0.02 0.00", "Mo -0.07 -5.73 0.00"]}}, "orbital_levels_from_the_vacuum_eV": {"about": "A thin slab's edges differ from a thick crystal's, and may be those of either face. An empty level within 1.2 eV of the vacuum is left out.", "r²SCAN+rVV10": {"clean_slab_over_the_whole_zone": {"highest_filled": -5.58, "lowest_empty": -4.02}, "free_adsorbate": {"highest_filled": -7.98}, "with_the_adsorbate_on_the_mesh": {"highest_filled": -4.51, "lowest_empty": -4.02, "shares_of_those_on_the_adsorbate": [0.07, 0.04]}}, "HSE06": {"clean_slab_over_the_whole_zone": {"highest_filled": -5.73, "lowest_empty": -3.82}, "free_adsorbate": {"highest_filled": -8.71}, "with_the_adsorbate_on_the_mesh": {"highest_filled": -4.88, "lowest_empty": -3.79, "shares_of_those_on_the_adsorbate": [0.07, 0.03]}}}, "runs_below": "They are those on the slab with its adsorbate, and any that ran out of memory. The references' had like inputs, and are left out with their warnings. The first steps were stopped after six on purpose, which the DFT code can call a failure.", "run_times": ["search for poses with the learned potential PET-MAD-S 1.6.0 and D3 (49 atoms): 146 s on 16 vCPUs (AMD EPYC).", "r²SCAN+rVV10 first steps from several poses in the DFT code, 2 runs (49 atoms): 326 to 1,747 s each on 8 vCPUs (AMD EPYC).", "r²SCAN+rVV10 relaxation (49 atoms): 271 s on 8 vCPUs (AMD EPYC).", "r²SCAN+rVV10 forces at displaced structures, for vibrations, in the DFT code (49 atoms): 782 s on 8 vCPUs (AMD EPYC).", "r²SCAN+rVV10 single point, 2 runs (49 atoms): 410 to 831 s each on 8 vCPUs (AMD EPYC).", "rev-vdW-DF2 and RPBE single points (49 atoms): 520 s on 8 vCPUs (AMD EPYC).", "HSE06 single point (49 atoms): 41 s on one H200.", "ωB97M-V single point (49 atoms): 179 s on one H200."]}